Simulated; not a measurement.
{"formula": "Ce2PuS6", "space_group": "Immm", "property": "refractive index and optical absorption", "method": {"name": "r²SCAN by independent particles, moved to HSE06's gap, without excitons, local fields, phonons or spin–orbit coupling", "program": "dft", "known_error": "We have no test on magnets, and in our tests on 54 other crystals with direct gaps over 1.2 eV, it missed the refractive index measured below the gap by 3% on average."}, "notes": ["Spin–orbit coupling, which is left out, splits a partly filled f shell, and may change the gap and this spectrum markedly.", "The onsets share the error of HSE06's gap. We have no test on such magnets, and in our tests on four magnetic dioxides of actinides HSE06 missed the measured gap by 0.3 eV on average.", "The remaining notes are on the crystal's structure and ground state.", "r²SCAN leaves the 4f electron of trivalent Ce at the Fermi level, which can make an insulator a metal. A partly filled 4f shell has several states in r²SCAN, and a calculation can end in one that is up to 0.1 eV per atom above the lowest.", "A partly filled 5f shell has several states in r²SCAN, and a calculation can end in one that is up to 0.1 eV per atom above the lowest, with another gap and another ranking of the magnetic orders.", "r²SCAN puts the filled 5f levels of plutonium too high and the empty ones too low, so the real gap may be much wider than r²SCAN's.", "With spin–orbit coupling a gap in r²SCAN is usually too narrow, so it needn't be nearer the real one than the gap without.", "r²SCAN can choose the wrong magnetic order, or give one to a crystal that really has none."], "caution": "Some of these results are doubtful; see the notes after them.", "values": {"refractive_index_at_long_wavelengths": 3.25, "electronic_permittivity": 10.5, "refractive_index_at_589_nm": 4.57, "refractive_index_at_589_nm_by_polarisation": {"along a": 4.76, "along b": 4.45, "along c": 4.51}, "birefringence_at_long_wavelengths": 0.022, "birefringence_at_589_nm": 0.311, "abbe_number": null, "onset_of_direct_absorption_at_1_per_μm_eV": 1.7, "onset_above_band_gap_eV": 0.33, "onset_of_direct_absorption_at_10_per_μm_eV": 1.88, "direct_absorption_at_589_nm_per_μm": 35, "efficiency_of_an_ideal_solar_cell_0.5_μm_thick_by_direct_absorption_percent": 23.2}, "structure": {"cell": {"a": 4.631, "b": 6.582, "c": 13.717}, "sites": [["Ce", "4i", 0, 0, 0.3334], ["Pu", "2a", 0, 0, 0], ["S", "4h", 0, 0.2555, 0.5], ["S", "8l", 0, 0.2511, 0.1646]], "relaxed_in": "r²SCAN", "starting_structure": "a calculated one from the Alexandria database"}, "ground_state": {"method": "r²SCAN", "program": "dft", "energy_above_hull_meV_per_atom": 41, "magnetic_order": "antiferromagnetic"}, "notes_on_the_results": {"notes": ["Every transition is moved up by 0.77 eV, which makes the least direct gap 1.41 eV, as in HSE06. The band gap in HSE06 is 1.36 eV, and without phonons nothing is absorbed between the two.", "The transition across r²SCAN's least direct gap is forbidden or nearly so: its Kane energy 2|p|²/m is under 0.01 eV. The first transition at that point whose mean Kane energy is 1 eV or more lies 2.89 eV higher.", "The polarisations' onsets lie close together: their spread, from where one reaches 1 per μm to where all do, is 0.06 eV.", "Up to 8 eV, the mean ε₂, smoothed by 0.1 eV, has peaks of 16 at 2.2 eV, 9.0 at 3.3 eV and 7.2 at 5.3 eV.", "Light of 589 nm lies above the direct gap, so the index there is the real part of a complex one, which we haven't tested and which can change fast with the wavelength. The mean index doesn't rise from 656 nm to 486, where it is 4.63 and 2.75, so it has no Abbe number.", "Sunlight (AM1.5G) offers 34.2 mA/cm² above the band gap of 1.36 eV, of which a film 500 nm thick on a mirror, with no reflection at its front, absorbs 23.8. With only the radiative loss of a perfect absorber with that gap, a film's efficiency would be 23.2%. That is as uncertain as the absorption near the edge.", "The shift exceeds the gap that it corrects, so the strength of the absorption near the edge is uncertain. Where that absorption is strong, the index is uncertain too, even at long wavelengths. In a magnet one shift for all transitions is crude, and those within an ion's own shell, which colour many such crystals, are missing. With Pu, spin–orbit coupling could lower the edge by anything from almost nothing to about 1.2 eV, and no value from this spectrum is corrected for that. If p, d or f levels of Pu form a band edge, spin–orbit coupling mixes them, which can brighten a weak or forbidden transition, though not one that parity forbids. r²SCAN misplaces the f levels of Ce and Pu, so the transitions from or to them are unreliable.", "The remaining notes are on the crystal's structure and ground state.", "The ground state's moments on plutonium are the spins alone, without the orbital moments that spin–orbit coupling brings. The real moments on plutonium, and their order, may be quite different, or they may vanish.", "Its Ce comes out tetravalent, with no moment, which is doubtful in a compound without N, O, F or Cl: in our tests Ce was trivalent in all 30 such compounds that had a gap and a measured structure, though most of their formulas ask for that. So the real crystal, if it exists, may have moments on Ce, and then a narrower gap or none, whatever the method's usual error."]}, "run_times": {"this_property": ["HSE06 single point with band energies, 2 runs (18 atoms, 25 k-points, bands at 7 k-points, spin-polarised): 17 to 28 min each on 16 vCPUs.", "PBEsol+U single point, 2 runs (18 atoms, 12 k-points, spin-polarised): 61 to 64 s each on 4 vCPUs (Intel Xeon).", "PBEsol+U search for the lowest filling of the orbitals (18 atoms, 12 k-points, spin-polarised, light settings): 7.7 min on 4 vCPUs (Intel Xeon).", "r²SCAN single point with independent-particle optics, 2 runs (18 atoms, 128 k-points, spin-polarised): 14 min (1 k-point for the optics, 99 empty bands) and 45 min (150 empty bands, k·p interpolation between the k-points) on 16 vCPUs (Intel Xeon).", "Together these used 28 vCPU-hours."]}}